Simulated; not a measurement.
{"formula": "Na2BaSiO4", "space_group": "I-42m", "property": "band gap", "method": {"name": "HSE06, without phonons or spin–orbit coupling, but for the values that name the coupling", "program": "dft", "known_error": "In our tests on crystals other than halides to which it gave 4 to 6 eV, HSE06 missed 14 measured band gaps by 0.4 eV on average, nearly always too narrow, and 28 edges of absorption by as much, either way."}, "notes": ["Coordinates of k are in the reciprocal axes of the conventional cell."], "structure": {"cell": {"a": 5.681, "c": 6.968}, "sites": [["Na", "4d", 0, 0.5, 0.25], ["Ba", "2a", 0, 0, 0], ["Si", "2b", 0, 0, 0.5], ["O", "8i", 0.169, 0.169, 0.366]], "relaxed_in": "r²SCAN", "starting_structure": "a calculated one from the Alexandria database"}, "values": {"band_gap_eV": 5.74, "gap_type": "indirect", "valence_top_at": "zone-boundary point k = (0, 0, 1)", "conduction_bottom_at": "Γ", "least_direct_gap_eV": 5.86, "least_direct_gap_at": "Γ", "band_gap_with_spin_orbit_eV": 5.75}, "ground_state": {"method": "r²SCAN", "program": "dft", "energy_above_hull_meV_per_atom": 32, "band_gap_eV": 4.72, "magnetic_order": "none"}, "notes_on_the_results": {"notes": ["The gap with spin–orbit coupling is HSE06's, plus the 0.01 eV that the coupling adds to the gap in r²SCAN on this structure."]}, "run_times": {"this_property": ["HSE06 single point with band energies (8 atoms, 75 k-points, bands at 4 k-points): 14 s on 16 vCPUs (Intel Xeon).", "r²SCAN+SOC single point with band energies (8 atoms, 72 k-points, with a search for the band edges over many further k-points): 16 s on 16 vCPUs (Intel Xeon).", "Together these used 8.0 vCPU-minutes.", "Of these, the runs added for a study of the band edges with spin–orbit coupling (methods run: r²SCAN+SOC) used 4.3 vCPU-minutes.", "A calculation may also rest on runs that weren't added for it."]}}